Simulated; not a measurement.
{"formula": "Cu2CdSiTe2S2", "space_group": "Fmm2", "property": "point defect", "of": {"defect": "P on Si's site"}, "method": {"name": "HSE06 supercell at one k-point, with the atoms held where r²SCAN left them after a search in PBEsol, and corrected for its size", "program": "VASP 6.6.1, with our DFT code for the band gap and the permittivities, and pydefect 0.10.1 for the correction"}, "notes": ["Charges from +1 to −1 were calculated, in a supercell of 48 atoms whose images lie 10.7 Å apart. There, at one mean-value k-point, away from Γ, VASP relaxed eleven defect structures with PBEsol, and then, with r²SCAN, the best at each charge that the defect held. A relaxation stops, often at its first step in the second functional, once it is predicted to gain under 4 meV more in the first or 8 meV in the second, and that gain is counted. One that runs out of steps may have up to 50 meV left. The size correction (after Kumagai and Oba) uses a static permittivity of 10.9 to 12.3 by axis.", "Only the nearest neighbours are listed, so longer bonds may be left out.", "The remaining notes are on the crystal's structure and ground state.", "r²SCAN puts Cu's and Ag's filled d levels too high, so such a compound's gap is typically 0.6 to 1.1 eV too narrow, and can close."], "caution": "Some of these results are doubtful; see the notes after them.", "structure": {"cell": {"a": 8.194, "b": 8.265, "c": 11.006}, "sites": [["Cu", "8b", 0.25, 0.25, 0], ["Cd", "4a", 0, 0, 0.2079], ["Si", "4a", 0, 0, 0.7114], ["Te", "8c", 0, 0.231, 0.859], ["S", "8d", 0.2143, 0, 0.5947]], "relaxed_in": "r²SCAN", "starting_structure": "a calculated one from the Open Quantum Materials Database"}, "values": {"host_band_gap_eV": 1.17, "stable_charges": [1, -1], "further_charges_may_be_stable": true, "transition_levels": [{"charges": "+1/-1", "above_valence_band_eV": 0.81, "below_conduction_band_eV": 0.36}]}, "ground_state": {"method": "r²SCAN", "program": "our DFT code", "energy_above_hull_meV_per_atom": 77, "magnetic_order": "none"}, "notes_on_the_results": {"notes": ["VASP then ran HSE06 on three of the defect's structures and on the perfect cell, with the atoms held. Those are the states that were stable in r²SCAN or might become so, and the hybrid hasn't tested any other charge. The valence-band top is the perfect cell's highest level, moved by r²SCAN's step from its k-point to the true top, and the gap of 1.2 eV is HSE06's by our DFT code. These values leave out spin–orbit coupling, which narrows the ground state's gap by 0.02 eV.", "As the Fermi level rises through the gap, the defect's charge goes from +1 to −1. (+1/−1) lies 0.81 eV above the valence-band top and 0.36 eV below the conduction-band bottom. It takes more than one electron at once, but there the charge 0 lies 0.03 eV higher, so near that a negative U isn't shown.", "Counting from the valence-band top, the study from r²SCAN's energies, in the same gap, has (+1/0) at 0.76 eV; (0/−1) at 0.84 eV.", "At a charge of +1, it has 2 S at 2.12 to 2.17 Å and 2 Te at 2.50 Å, where Si had 2 S at 2.18 Å and 2 Te at 2.51 Å. At a charge of −1, it has 2 S at 2.29 to 2.59 Å and 2 Te at 2.57 to 2.60 Å, where Si had 2 S at 2.18 Å and 2 Te at 2.51 Å, and lies 0.3 Å off the site.", "Not every starting structure settled in the search for a distortion that traps an electron at a charge of +1, so a lower state at a charge of 0 may have been missed."], "on_the_method": {"known_error": "Twenty donors' levels were 0.13 eV from measured ones on average, but the eight deeper than 0.1 eV were 0.3 off and the worst 1.2."}}, "run_times": {"this_property": ["Our DFT code, r²SCAN single point (8 atoms, 4×4×4 k-mesh): 12 s on 4 vCPUs (AMD EPYC).", "Our DFT code, HSE06 single point with band energies (8 atoms, 75 k-points, bands at 1 k-point): 56 s on 16 vCPUs (AMD EPYC).", "Our DFT code, r²SCAN single point with band energies (8 atoms, 5×5×5 k-mesh, bands at 4 k-points): 17 s on 4 vCPUs (AMD EPYC).", "Our DFT code, r²SCAN DFPT Γ-point phonons, permittivity and Born charges with their ground state (8 atoms, 200 k-points, further k-points of its own for the field's response): 84 s on 16 vCPUs (AMD EPYC).", "pydefect, finite-size charge corrections, 12 runs: 2 s each on 4 vCPUs (AMD EPYC), summing to 24 s.", "Its runs, timed or not, include those on the perfect crystal, and the semilocal search for the defect's structures."]}}